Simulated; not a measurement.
{"formula": "BaAg2SnSe2S2", "space_group": "C2", "property": "relaxed structure and formation energy", "method": {"name": "r²SCAN+rVV10", "program": "dft"}, "notes": ["A learned potential took the relaxation's first steps, and DFT finished it. No distortion of lower symmetry was looked for, except any that an order of spins or orbitals brings, so the crystal may be unstable against one.", "The values with spin–orbit coupling rest on a further run, with no atom moved. All the others leave it out.", "The hull is built from a list of measured and predicted phases of these elements, in the same method. Most of those were relaxed by a learned potential and then loosely by DFT, which in a few left the potential's cell as it was.", "In our tests the cohesive energies of 22 transition metals missed by 0.4 eV per atom on average, and a compound carries its elements' errors in proportion.", "Our list of phases has no other structure of this formula, so none was compared.", "r²SCAN+rVV10 puts Cu's and Ag's filled d levels too high, so such a compound's gap is typically 0.6 to 1.1 eV too narrow, and can close."], "caution": "Some of these results are doubtful; see the notes after them.", "structure": {"cell": {"a": 10.948, "b": 6.992, "c": 7.302, "beta": 131.35}, "sites": [["Ag", "4c", 0.1836, 0, 0.6673], ["Ba", "2a", 0, 0.9824, 0], ["Sn", "2b", 0, 0.5044, 0.5], ["Se", "4c", 0.17, 0.2899, 0.8713], ["S", "4c", 0.173, 0.6984, 0.4808]], "relaxed_in": "r²SCAN+rVV10", "before_relaxation": {"source": "a calculated one from the Open Quantum Materials Database", "space_group": "C2", "cell": {"a": 11.281, "b": 7.021, "c": 7.511, "beta": 131.47}, "sites": [["Ag", "4c", 0.1837, 0, 0.6729], ["Ba", "2a", 0, 0.9947, 0], ["Sn", "2b", 0, 0.5131, 0.5], ["Se", "4c", 0.1734, 0.2956, 0.8667], ["S", "4c", 0.1708, 0.7058, 0.4807]]}}, "values": {"formation_energy_eV_per_atom": -0.894, "energy_above_hull_meV_per_atom": 5, "cohesive_energy_eV_per_atom": 3.84, "band_gap_eV": 0.55, "gap_is_direct": false, "least_direct_gap_eV": 0.91, "density_g_per_cm3": 5.49, "volume_Å3_per_atom": 26.23, "magnetic_order": "none", "formation_energy_with_spin_orbit_eV_per_atom": -0.891, "band_gap_with_spin_orbit_eV": 0.55, "least_direct_gap_with_spin_orbit_eV": 0.91, "dimensions_of_bonding": 3, "is_polar": true, "nearest_neighbours_Å": {"Sn–S": 2.41, "Ag–S": 2.47, "Sn–Se": 2.53, "Ba–S": 3.33}, "neighbours": {"Ag": "2 S at 2.47 and 2.79 Å, 2 Se at 2.58 and 2.99 Å and 1 Ag at 3.02 Å [AgS₂Se₂, with angles of 86 to 172°]", "Ba": "4 S (2 at 3.33 and 2 at 3.40 Å) and 4 Se at 3.36 Å [BaS₄Se₄ triangular dodecahedron]", "Sn": "2 S at 2.41 Å and 2 Se at 2.53 Å [SnS₂Se₂ tetrahedron]", "Se": "1 Sn at 2.53 Å, 2 Ag at 2.58 and 2.99 Å and 2 Ba at 3.36 Å", "S": "1 Sn at 2.41 Å, 2 Ag at 2.47 and 2.79 Å and 2 Ba at 3.33 and 3.40 Å"}, "shortest_distances_of_other_pairs_Å": {"Ag–Sn": 3.78, "Ag–Ba": 3.85}, "lowest_mixture_of_other_formulas": [{"formula": "BaAg2SnS4", "space_group": "I222", "share_of_atoms": 0.5, "formation_energy_eV_per_atom": -0.932, "structure_is_from": "the Materials Project"}, {"formula": "BaAg2SnSe4", "space_group": "I222", "share_of_atoms": 0.5, "formation_energy_eV_per_atom": -0.864, "structure_is_from": "the Materials Project"}], "energy_above_that_mixture_meV_per_atom": 5}, "notes_on_the_results": {"notes": ["With a gap as narrow as this crystal's, r²SCAN+rVV10 can put the wrong valley lowest, as it does in Ge.", "Through its 2 Se and 2 S, Ag shares edges with 4 Ba, and corners with 4 Ag (Ag–S/Se–Ag 143 to 148°) and 4 Sn. Through its 4 Se and 4 S, Ba shares edges with 8 Ag and 2 Sn, and corners with 8 Ba and 4 Sn. Through its 2 Se and 2 S, Sn shares edges with 2 Ba, and corners with 8 Ag and 4 Ba.", "The formation energy is relative to fcc Ag, bcc Ba, grey Sn, trigonal Se and orthorhombic S₈.", "No moments survive from a start with parallel spins.", "The band gap is indirect, from the zone-boundary point k = (1, 0, 0) to Γ. The least direct gap lies at the zone-boundary point k = (1, 0, 0). Here k is in the reciprocal axes of the conventional cell."], "on_the_method": {"known_error": "On compounds with a large volume per atom in our tests, it missed measured formation enthalpies by 0.06 eV per atom and volumes by 1.7% on average. Its competing phases and elements may have used any of our builds. Put on one zero, their energies agreed within 0.13 meV per atom in nine of ten, but about one magnetic run in fifty ended in another state."}}, "run_times": {"relaxation_and_ground_state": ["The learned potential PET-MAD, first guess at the structure, which DFT may not use (8 atoms): 7 s on 4 vCPUs (AMD EPYC).", "r²SCAN+rVV10 single point, 4 runs (8 atoms): from 11 s (60 k-points) to 23 s (192 k-points) on 4 vCPUs (AMD EPYC), summing to 68 s.", "r²SCAN+rVV10 relaxation (8 atoms, 96 k-points, 7 steps): 14 s on 16 vCPUs (AMD EPYC).", "r²SCAN+rVV10 single point with band energies (8 atoms, 108 k-points, bands at 185 k-points): 16 s on 16 vCPUs (AMD EPYC).", "r²SCAN+rVV10 single point with band energies (8 atoms, 108 k-points, bands at 10 k-points): 16 s on 4 vCPUs (AMD EPYC).", "r²SCAN+rVV10+SOC single point with band energies (8 atoms, 60 k-points, bands at 11 k-points): 14 s on 16 vCPUs (AMD EPYC).", "Together these used 18 vCPU-minutes."]}}